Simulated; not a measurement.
{"formula": "LuY3O6", "space_group": "C2", "property": "point defect", "of": {"defect": "interstitial Lu"}, "method": {"name": "HSE06 supercell at one k-point, with the atoms held where r²SCAN left them after a search in PBEsol, and corrected for its size", "program": "VASP 6.6.1, with our DFT code for the band gap and the permittivities, and pydefect 0.10.1 for the correction"}, "notes": ["Charges from +3 to −3 were calculated, in a supercell of 80 atoms whose images lie 10.5 Å apart. There, at one mean-value k-point, away from Γ, VASP relaxed 20 defect structures with PBEsol, and then, with r²SCAN, the best at each charge that the defect held. A relaxation stops, often at its first step in the second functional, once it is predicted to gain under 4 meV more in the first or 8 meV in the second, and that gain is counted. One that runs out of steps may have up to 50 meV left. The size correction (after Kumagai and Oba) uses a static permittivity of 12.7 to 12.9 by axis.", "VASP then ran HSE06 on six of the defect's structures and on the perfect cell, with the atoms held. Those are the states that were stable in r²SCAN or might become so, and the hybrid hasn't tested any other charge. The valence-band top is the perfect cell's highest level, moved by r²SCAN's step from its k-point to the true top, and the gap of 5.6 eV is HSE06's by our DFT code.", "Each charge's spin was chosen at a k-point that splits degenerate levels, and in PBEsol unless another came close there, so a higher one may be the true one. Only its likeliest places were calculated, so a lower one may have been missed. Only the nearest neighbours are listed, so longer bonds may be left out.", "The remaining notes are on the crystal's structure and ground state.", "The gap in r²SCAN is typically 20 to 30% too narrow, by our tests."], "caution": "Some of these results are doubtful; see the notes after them.", "values": {"host_band_gap_eV": 5.59, "stable_charges": null, "transition_levels": [{"charges": "+3/+2", "above_valence_band_eV": 4.01, "below_conduction_band_eV": 1.59}, {"charges": "+2/0", "above_valence_band_eV": 4.51, "below_conduction_band_eV": 1.08}, {"charges": "0/-2", "above_valence_band_eV": null, "below_conduction_band_eV": null}]}, "structure": {"cell": {"a": 14.913, "b": 10.548, "c": 10.543, "beta": 134.99}, "sites": [["Lu", "2a", 0, 0, 0], ["Lu", "2a", 0, 0.498, 0], ["Lu", "4c", 0.249, 0.2819, 0.2166], ["Y", "2b", 0, 0.0636, 0.5], ["Y", "2b", 0, 0.5656, 0.5], ["Y", "4c", 0.0009, 0.2808, 0.2478], ["Y", "4c", 0.0005, 0.7827, 0.7504], ["Y", "4c", 0.2174, 0.5319, 0.4671], ["Y", "4c", 0.2187, 0.0319, 0.969], ["Y", "4c", 0.249, 0.7819, 0.2809], ["O", "4c", 0.0959, 0.6501, 0.2038], ["O", "4c", 0.0981, 0.4119, 0.4879], ["O", "4c", 0.0995, 0.1517, 0.995], ["O", "4c", 0.1017, 0.9104, 0.7087], ["O", "4c", 0.128, 0.9249, 0.2778], ["O", "4c", 0.1285, 0.423, 0.9793], ["O", "4c", 0.1301, 0.1409, 0.4787], ["O", "4c", 0.1305, 0.6427, 0.7814], ["O", "4c", 0.1395, 0.8818, 0.0202], ["O", "4c", 0.1409, 0.1842, 0.7626], ["O", "4c", 0.1417, 0.3798, 0.2587], ["O", "4c", 0.1432, 0.6863, 0.5239]], "relaxed_in": "r²SCAN", "starting_structure": "a guess, made by putting other elements into another crystal's structure, and relaxing or resizing it with learned potentials"}, "ground_state": {"method": "r²SCAN", "program": "our DFT code", "energy_above_hull_meV_per_atom": 2, "magnetic_order": "none"}, "notes_on_the_results": {"notes": ["The study in r²SCAN has these doubts. At a charge of −2, but for the move of the conduction-band bottom to HSE06's, electrons are bound hardly more deeply than in the perfect crystal, if at all, and may lie on the host. So that charge isn't counted. Whether a charge more negative than 0 is stable isn't known, since that turns on an energy that this method can't give. The hybrid ran only on its structures, so a level beside a charge of −2 isn't settled here either.", "As the Fermi level rises through the gap, the defect's charge seems to go from +3 to +2, then 0, then −2. (+3/+2) lies 4.01 eV above the valence-band top and 1.59 eV below the conduction-band bottom. (+2/0) lies 4.51 eV above the valence-band top and 1.08 eV below the conduction-band bottom. It takes more than one electron at once, but there the charge +1 lies 0.02 eV higher, so near that a negative U isn't shown. (0/−2) isn't settled, and came out 5.12 eV above the valence-band top and 0.47 eV below the conduction-band bottom. It takes more than one electron at once, but there the charge −1 lies 0.01 eV higher, so near that a negative U isn't shown.", "Counting from the valence-band top, the study from r²SCAN's energies, in the same gap, has (+3/+2) at 3.97 eV; (+2/0) at 4.45 eV; (0/−2) at 5.10 eV. Not all of that study's levels are settled.", "At a charge of +3, it has 6 O at 2.16 to 2.32 Å. At a charge of +2, with one unpaired electron and 54% of the atoms' spin on one Y, it has 6 O at 2.17 to 2.37 Å, and one Y atom has moved 0.7 Å away from it. At a charge of 0, with one unpaired electron and 43% of the atoms' spin on three Y, it has 6 O at 2.16 to 2.31 Å. At a charge of −2, with one unpaired electron and 64% of the atoms' spin on seven Y and one Lu, it has 6 O at 2.18 to 2.28 Å.", "In r²SCAN another spin lay about as low at a charge of −2. The hybrid wasn't run with that spin, so such a charge may be more stable than it seems here.", "HSE06 often makes so wide a gap too narrow, by a few tenths of an eV or, in the widest, by over 2 eV, so levels may lie further from one edge or both than is given, and one just inside the true gap may be missed."], "on_the_method": {"known_error": "This sort of defect wasn't checked systematically, but donors' levels deeper than 0.1 eV were 0.3 eV from measured ones on average, and anion vacancies' 0.5 eV."}}, "run_times": {"this_property": ["Our DFT code, r²SCAN single point (40 atoms, 24 k-points): 16 s on 16 vCPUs (AMD EPYC).", "Our DFT code, HSE06 single point with band energies (40 atoms, 2×2×2 k-mesh, bands at 2 k-points): 5.1 min on 16 vCPUs (AMD EPYC).", "Our DFT code, r²SCAN single point with band energies (40 atoms, 32 k-points, bands at 4 k-points): 25 s on 16 vCPUs (AMD EPYC).", "Our DFT code, r²SCAN DFPT Γ-point phonons, permittivity and Born charges with their ground state (40 atoms, 24 k-points, further k-points of its own for the field's response): 5.0 min on 16 vCPUs (AMD EPYC).", "pydefect, finite-size charge corrections, 31 runs: 2 to 3 s each on 4 vCPUs, summing to 70 s.", "Its runs, timed or not, include those on the perfect crystal, and the semilocal search for the defect's structures."]}}